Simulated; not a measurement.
{"formula": "CuAg4", "space_group": "C2/m", "property": "electric field gradients and quadrupole couplings", "method": {"name": "r²SCAN", "program": "dft", "known_error": "In our tests on 74 crystals, 83 quadrupole couplings of various elements lay typically 10% from the measured ones, and within 25% four times in five, though small ones can be far off."}, "notes": ["The gradients are for atoms at rest. Vzz is the tensor's principal value of largest size. A coupling is the size of eQVzz/h, for the isotope's tabulated quadrupole moment Q (Stone, IAEA, INDC(NDS)-0833, 2021). A site's number counts its element's sites in the structure's order."], "caution": "Some of these results are doubtful; see the notes after them.", "values": {"sites": {"Cu": {"Vzz_1e21_V_per_m2": 0.21, "asymmetry": 0.66, "Vzz_axis": "at 42° to its shortest bond (to Cu)", "isotope": "63Cu", "quadrupole_coupling_size_MHz": 1.09, "highest_NQR_line_MHz": 0.585}, "Ag1": {"Vzz_1e21_V_per_m2": -0.4, "asymmetry": 0.04}, "Ag2": {"Vzz_1e21_V_per_m2": -0.75, "asymmetry": 0.19}, "Ag3": {"Vzz_1e21_V_per_m2": null}, "Ag4": {"Vzz_1e21_V_per_m2": -1.13, "asymmetry": 0.03}}}, "structure": {"cell": {"a": 9.584, "b": 2.898, "c": 11.763, "beta": 99.1}, "sites": [["Cu", "4i", 0.1719, 0, 0.0467], ["Ag", "4i", 0.0589, 0, 0.3392], ["Ag", "4i", 0.2345, 0, 0.7659], ["Ag", "4i", 0.3534, 0, 0.4471], ["Ag", "4i", 0.4692, 0, 0.1243]], "relaxed_in": "r²SCAN", "starting_structure": "a calculated one from the Open Quantum Materials Database"}, "ground_state": {"method": "r²SCAN", "program": "dft", "energy_above_hull_meV_per_atom": 45, "magnetic_order": "none"}, "notes_on_the_results": {"notes": ["In 10²¹ V/m², Vzz comes out as −0.12 (asymmetry 0.83) at Ag3. That isn't given as a value, since it changes much with the k-points.", "At Cu, a coarser mesh of k-points changes the gradient by 22%.", "By Löwdin's projections, Cu's d orbitals hold 9.84 electrons, and dxy + dx²−y² − (dxz + dyz)/2 − dz² is 0.00, with z along the axis of Vzz. These counts move charge from anions to cations, so they compare only between sites with like neighbours, and to about 0.03 electron. A positive imbalance makes Vzz more positive, but uneven p orbitals, which aren't counted, often outweigh it.", "At Ag1, Ag2 and Ag4, a coarser mesh of k-points may change the gradient by up to a quarter, or by 0.04 × 10²¹ V/m² where it is small.", "Where the asymmetry is near 1, Vzz's sign and axis say little.", "The remaining notes are on the crystal's structure and ground state.", "Another structure of this formula, one from OQMD in space group P4/nmm, lies 12 meV per atom below the crystal."]}, "run_times": {"this_property": ["r²SCAN single point with electric field gradients, 2 runs (10 atoms): 35 s (1,200 k-points) and 46 s (2,700 k-points) on 16 vCPUs (AMD EPYC).", "r²SCAN single point (10 atoms, 576 k-points): 21 s on 16 vCPUs (AMD EPYC).", "Together these used 27 vCPU-minutes."]}}